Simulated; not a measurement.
{"formula": "Sr8AgIn2", "space_group": "C2/m", "property": "plasma frequency and Fermi velocity", "method": {"name": "r²SCAN", "program": "The DFT code and BoltzTraP2 26.3.1", "known_error": "In our tests on 28 metals, its plasma frequencies missed the measured ones by 13% in the median and were mostly too high, most of all in the magnets Fe and FeSn, at 1.7 and 2.6 times the measured."}, "notes": ["BoltzTraP2 interpolated the bands from 384 irreducible k-points. The sums over the Fermi surface are at 300 K, without spin–orbit coupling. The plasma frequency is Drude's, unscreened. All electrons are taken to have one mean free path λ, which isn't calculated. Correlations that make electrons heavier are left out.", "These are the figures of the magnetic order that is given, and can change much with that order."], "structure": {"cell": {"a": 20.586, "b": 5.732, "c": 7.998, "beta": 107.81}, "sites": [["Sr", "4i", 0.0966, 0, 0.4447], ["Sr", "4i", 0.1628, 0, 0.9601], ["Sr", "4i", 0.293, 0, 0.6925], ["Sr", "4i", 0.471, 0, 0.209], ["Ag", "2a", 0, 0, 0], ["In", "4i", 0.3173, 0, 0.2923]], "relaxed_in": "r²SCAN", "starting_structure": "a calculated one from the Alexandria database"}, "values": {"plasma_frequency_eV": 1.23, "rms_fermi_velocity_1e5_m_per_s": 2.02, "resistivity_times_mean_free_path_1e-16_ohm_m2": 72.8, "lowest_plasma_frequency_eV": 0.94, "highest_plasma_frequency_eV": 1.43, "resistivity_times_mean_free_path_along_best_axis_1e-16_ohm_m2": 59.4, "resistivity_times_mean_free_path_along_worst_axis_1e-16_ohm_m2": 114}, "ground_state": {"method": "r²SCAN", "program": "dft", "energy_above_hull_meV_per_atom": null, "magnetic_order": "antiferromagnetic"}, "notes_on_the_results": {"notes": ["The plasma frequency is 1.43 eV along b, 1.25 at 4° from a and 0.94 at 4° from the normal to the ab plane, with a root mean square of 1.23. On their own k-mesh, these sums have 0.57 states per eV and atom at the Fermi level.", "The resistivity times λ is 59.4 × 10⁻¹⁶ Ω m² along b, 64.1 at 3° from a and 114 at 3° from the normal to the ab plane, with a harmonic mean of 72.8.", "The remaining notes are on the crystal's structure and ground state.", "The spin density's absolute value adds up to 2.05 μB per formula unit, and the moments within atomic spheres, without their signs, to 0.25. Before it's relaxed, this state lies 6.1 meV per atom below the one without spin. Another pattern of the spins is too close in energy to rank, so the pattern is in doubt, and with it the bands near the Fermi level. DFT often gives a metal weak moments that the real one lacks, so this one's may not be real.", "The energy above the hull has no value, since the competing phases weren't searched for spins that no one atom holds, which could lower them too."]}, "run_times": {"this_property": ["r²SCAN single point with band energies, 2 runs (11 atoms, 240 k-points, spin-polarised): 13 min (bands at 58 k-points) and 16 min (bands at 152 k-points) on 4 vCPUs (Intel Xeon).", "r²SCAN single point with band energies, 3 runs (11 atoms, 240 k-points, spin-polarised): from 3.5 min (bands at 384 k-points) to 6.8 min (bands at 320 k-points) on 16 vCPUs (Intel Xeon), summing to 15 min.", "BoltzTraP2, band interpolation and Boltzmann transport, 3 runs (11 atoms, 16 bands): from 3 s (58 irreducible k-points) to 6 s (384 irreducible k-points) on 4 vCPUs, summing to 13 s.", "Together these used 6.0 vCPU-hours."]}}